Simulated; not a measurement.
{"formula": "K2Cu3ZrF12", "space_group": "C2", "property": "orbital make-up of the electronic states", "method": {"name": "r²SCAN+U (U = 3 eV on Cu), with Löwdin's projections of the states", "program": "our DFT code", "known_error": "In our tests on eleven compounds of Cr to Ni, VASP's U, which acts on other orbitals than our DFT code's, gave the d states 1 to 9 points more of the valence edge, in one made the lowest empty state another band's, and moved the d states' centre up by up to 0.4 eV and the anion's p down by up to 0.6 in the five where those were compared, while another choice of orbitals often changes a share by 10 to 60% of itself."}, "notes": ["Our DFT code projects the states on free atoms' orbitals, made orthogonal by Löwdin's method, and our own script averages over energy, so counts and shares are approximate.", "A shell's centre is the mean energy of the middle 80% of its filled states, over all its element's atoms, and its marks are the means around their 10% and 90% points. Its count includes its share of the bonds, so a formally empty shell has one too.", "What a shell has below the lowest energy that is counted, as in the 2s bands of N, O and F, is left out, so its count can be short.", "Energies are from the valence-band top, and states are counted down to −12 eV, or −17 for K 3p. A shell may have gaps between its marks, so its centre is a mean and needn't be a level. Weight in a distant band can pull a mark far out, and the centre too.", "The U lowers the filled states of the shell that it acts on and raises the empty ones, so these figures depend on its size.", "The shares of the highest filled and the lowest empty state are means over any states that are degenerate with them. Those within 0.3 eV can differ, since a flatter band nearby can outweigh that state.", "The rest of the states lies in shells that aren't named, such as most elements' outer s, or in no orbital, as between the atoms. Most metals' empty p shells aren't projected on, so their neighbours' counts and shares take in part of that weight.", "The remaining notes are on the crystal's structure and ground state.", "In our tests on five chlorides and bromides, the gap in r²SCAN with a U was up to 1.5 eV too narrow. We have tested no fluoride, whose gap may be several eV too narrow.", "r²SCAN+U can choose the wrong magnetic order, or give one to a crystal that really has none."], "caution": "The crystal's structure or ground state is in some doubt; see the notes after the results.", "structure": {"cell": {"a": 12.304, "b": 7.098, "c": 7.925, "beta": 120.73}, "sites": [["K", "4c", 0.0707, 0, 0.2749], ["Cu", "2a", 0, 0.5651, 0], ["Cu", "4c", 0.2489, 0.3221, 0.0037], ["Zr", "2b", 0, 0.5795, 0.5], ["F", "4c", 0.0807, 0.6003, 0.3347], ["F", "4c", 0.1141, 0.767, 0.0381], ["F", "4c", 0.1147, 0.7936, 0.6631], ["F", "4c", 0.1187, 0.3694, 0.0596], ["F", "4c", 0.1248, 0.3841, 0.6721], ["F", "4c", 0.1855, 0.072, 0.9491]], "relaxed_in": "r²SCAN+U (U = 3 eV on Cu)", "starting_structure": "a calculated one from the Alexandria database"}, "values": {"filled_shells": {"K 3p": {"electrons_per_atom": 6.0, "centre_eV": -11.34, "lower_mark_eV": -11.4, "upper_mark_eV": -11.3}, "Cu 3d": {"electrons_per_atom": 9.1, "centre_eV": -2.42, "lower_mark_eV": -4.9, "upper_mark_eV": -0.5}, "Zr 4d": {"electrons_per_atom": 1.5, "centre_eV": -3.84, "lower_mark_eV": -4.4, "upper_mark_eV": -2.7}, "F 2p": {"electrons_per_atom": 5.7, "centre_eV": -2.78, "lower_mark_eV": -4.6, "upper_mark_eV": -1.2}}, "shares_within_0.3_eV_of_the_valence_band_top_percent": {"Cu 3d": 59, "F 2p": 37, "Zr 4d": 1, "the rest": 3}, "shares_within_0.3_eV_of_the_conduction_band_bottom_percent": {"Cu 3d": 81, "F 2p": 15, "the rest": 4}, "shares_of_the_highest_filled_state_percent": {"Cu 3d": 60, "F 2p": 35, "Zr 4d": 1, "the rest": 4}, "shares_of_the_lowest_empty_state_percent": {"Cu 3d": 82, "F 2p": 13, "the rest": 4}}, "ground_state": {"method": "r²SCAN+U", "program": "our DFT code", "energy_above_hull_meV_per_atom": 59, "magnetic_order": "antiferromagnetic", "kind_of_order_is_decided_in_this_method": false}, "notes_on_the_results": {"notes": ["The highest energy at which K 3p holds most of the states is −11.26 eV, and the next band begins 5.00 eV above that.", "The remaining notes are on the crystal's structure and ground state.", "The crystal's relaxation began in space group R-3m with 18 atoms in the primitive cell, and didn't keep that symmetry.", "The magnetic order is undecided, since the lowest states are too close to rank with confidence.", "The gap depends on the order: in r²SCAN+U and on the same k-points, another state, with a net moment of 1.0 μB per formula unit, has a gap that is 0.14 eV narrower.", "The electrons with a U may settle in several states, and this is the lowest that a search found in this cell."]}, "run_times": {"this_property": ["Our DFT code, r²SCAN+U single point with density of states (36 atoms, 48 k-points, 336-point k-mesh for the density of states, spin-polarised): 9.4 min on 16 vCPUs (Intel Xeon)."]}}